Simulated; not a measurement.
{"formula": "Ge4Se3S", "space_group": "P-1", "property": "a dopant's or impurity's charge states, levels and formation energy", "of": {"defect": "Ba on Ge's site", "site": ["Ge", "2i", 0.2437, 0.8702, 0.3798]}, "series": ["Guests on Ge's site in Ge4Se3S (P-1)", "Ba on Ge's site in different crystals"], "results": {"r²SCAN+rVV10": {"method": {"name": "r²SCAN+rVV10 supercell at one k-point, searched from several starting structures in PBEsol, corrected for its size, and set against HSE06's band edges, with the energies of the states that are stable or nearly so from a larger supercell of 144 atoms at four k-points", "program": "VASP 6.6.1 for the supercells and the alignment of the band edges, and our DFT code for the host's permittivities, gap in HSE06 and competing phases, with our own scripts for the search, the relaxations and the size correction", "known_error": "As it's run here, against 16 measured levels of s and p elements on a site (12 in Si or Ge), this method was 0.09 eV off on average, or 7% of the gap (34% at worst), where guessing mid-gap is 31% off. That passed our mark. It gave no value for 2 more. The tests of the method as it's run here weren't blind: the calculation, and our rules for which values count, were refined after results on those cases had been seen, though nothing was fitted to them. Formation energies were checked only for 8 interstitial 3d metals in Si, and were 0.43 eV (16%) from measured ones on average, and mostly too low.", "formation_energies": "They are VASP's, all lowered by 0.02 eV, which is our DFT code's difference from it on single points at a charge of 0, each with its own elements. That is because VASP's PAW files here are lighter."}, "values": {"host_band_gap_in_HSE06_eV": 1.46, "stable_charges": [0], "transition_levels": [], "formation_energy_with_fermi_level_at_valence_band_top_eV": {"0": 1.07}, "formation_energy_with_fermi_level_in_mid_gap_eV": 1.07, "growth_for_these_energies": {"favours_the_defect": "most", "chemical_potentials_from_elements_at_0_K_eV": {"Ba": -5.01, "Ge": 0.0}, "in_equilibrium_with": ["the phases into which the crystal would decompose, in its place", "elemental Ge", "solid GeS₂ from the Materials Project", "solid BaGe₂S₅ from the Materials Project"]}}, "bader_charges": {"method": "Bader's partition of r²SCAN+rVV10's density in our DFT code, on VASP's structures and spins, in units of e. They are usually much smaller than formal charges.", "by_the_cell's_charge": {"0": {"guest": 1.4, "atom_that_it_replaces": 0.75, "nearest_neighbours": [{"element": "Ge", "count": 3, "mean_charge": 0.68, "in_the_perfect_crystal": 0.74}, {"element": "Se", "count": 4, "mean_charge": -0.77, "in_the_perfect_crystal": -0.68}, {"element": "S", "count": 3, "mean_charge": -0.93, "in_the_perfect_crystal": -0.86}]}}}, "second_code": {"method": "Our DFT code repeated the stable states in r²SCAN+rVV10 as single points on VASP's structures and spins, with its own PAW files and its own energies of the elements. It then searched each for a lower electronic state, with the spin free and the atoms held. The structures, the band edges, any change in a larger supercell and any hydrogen-like estimate are taken from the first calculation, so those aren't checked.", "formation_energy_from_the_elements_in_mid_gap": {"VASP_eV": -3.92, "dft_eV": -3.93, "difference_as_percent": -0.5}, "search_by_charge": {"0": "It found no state more than 0.05 eV lower."}}}, "HSE06": {"method": {"name": "HSE06 supercell at one k-point, with the atoms relaxed from where r²SCAN+rVV10 left them after a search in PBEsol, and corrected for its size, with r²SCAN+rVV10's changes of energy in a larger supercell of 144 atoms at four k-points", "program": "Our DFT code, after the semilocal runs in VASP 6.6.1, with our own scripts for the search, the relaxations and the size correction", "known_error": "As it's run here, against 18 measured levels of s and p elements on a site (13 in Si or Ge), this method was 0.08 eV off on average, or 9% of the gap (36% at worst), and mostly too high, where guessing mid-gap is 32% off. That passed our mark. The tests of the method as it's run here weren't blind: the calculation, and our rules for which values count, were refined after results on those cases had been seen, though nothing was fitted to them."}, "values": {"host_band_gap_eV": 1.47, "stable_charges": [0], "transition_levels": []}}, "DD-RSH-CAM": {"method": {"name": "DD-RSH-CAM supercell at one k-point, with the atoms relaxed from where r²SCAN+rVV10 left them after a search in PBEsol, and corrected for its size, with r²SCAN+rVV10's changes of energy in a larger supercell of 144 atoms at four k-points", "program": "Our DFT code, after the semilocal runs in VASP 6.6.1, with our own scripts for the search, the relaxations and the size correction", "known_error": "As it's run here, against 16 measured levels of s and p elements on a site (13 in Si or Ge), this method was 0.10 eV off on average, or 10% of the gap (42% at worst), and mostly too high, where guessing mid-gap is 31% off. That passed our mark. It gave no value for 2 more. The tests of the method as it's run here weren't blind: the calculation, and our rules for which values count, were refined after results on those cases had been seen, though nothing was fitted to them."}, "values": {"host_band_gap_eV": 1.41, "stable_charges": [0], "transition_levels": []}}}, "agreement": "The functionals r²SCAN+rVV10, HSE06 and DD-RSH-CAM agree that this defect stays neutral, with no donor or acceptor level. These results aren't independent: the hybrids start from r²SCAN+rVV10's structures and spins, or from each other's, and try no other charge, and r²SCAN+rVV10 takes HSE06's band edges.", "formation_energy_from_the_elements_in_mid_gap": {"about": "The guest comes from its element at 0 K, and any atom that it replaces returns to its own, so no compound limits their chemical potentials. The Fermi level is in the middle of HSE06's gap, and each method has its own lowest charge there. The elements have r²SCAN's structures and magnetic orders in each method, but for weak moments and moves worth under 0.05 eV, and any change that r²SCAN found in a larger supercell is added in each. Unless it's noted otherwise, the r²SCAN and rev-vdW-DF2 values are VASP's, shifted by our DFT code's difference from it on single points in r²SCAN. The HSE06 value comes from the same code and supercells as its levels, with no dispersion forces. The rev-vdW-DF2 value comes from single points in VASP on r²SCAN's structures and spins, at each charge within 0.5 eV of the lowest in r²SCAN. HSE06's and rev-vdW-DF2's formation energies haven't been checked against measurements.", "r²SCAN+rVV10": {"program": "VASP, shifted towards our DFT code", "charge": 0, "energy_eV": -3.93}, "HSE06": {"program": "our DFT code", "charge": 0, "energy_eV": -3.67, "by_charge_with_fermi_level_at_valence_band_top_eV": {"0": -3.67}}, "rev-vdW-DF2": {"program": "VASP, shifted towards our DFT code", "charge": 0, "energy_eV": -3.3}, "agreement": {"on_the_sign": "they agree", "spread_eV": 0.63, "spread_as_percent_of_the_mean_size": 17}}, "explaining_quantities": {"about": "These are for the first supercell, and the charges that came out stable, except those whose energy is only an estimate. Each functional relaxes from the last one's structure, and stops once it's predicted to gain under 8 meV more (16 in r²SCAN, after its first step), so distances may be a few hundredths of an Å off its own minimum, or still the last one's. One k-point can split bonds that should be equal, by as much as 6% for a soft centre in a narrow gap, and so a splitting of that size doesn't show a real distortion. A guest's move off its site may be false too. Orbitals are Kohn–Sham ones at the supercell's one k-point, which misses the band edges, and count from that functional's own valence-band top with no correction for the cell's charge, so they aren't transition levels. The nearest atoms needn't all be bonded.", "host_band_edges_on_r²SCAN+rVV10's_structure_with_the_mean_potentials_aligned": {"r²SCAN+rVV10": {"valence_band_top_eV": 0.0, "conduction_band_bottom_eV": 1.1}, "HSE06": {"valence_band_top_eV": -0.16, "conduction_band_bottom_eV": 1.3}}, "host_static_permittivity_in_r²SCAN_principal_values": [17.0, 17.6, 21.9], "r²SCAN+rVV10": {"moments_and_shares": "within VASP's atomic spheres", "nearest_atoms_of_the_replaced_atom_Å": {"S": [2.44], "Se": [2.56, 2.58]}, "by_charge": {"0": {"nearest_atoms_Å": {"S": [3.11, 3.26, 3.28], "Se": [3.16, 3.17, 3.23, 3.42], "Ge": [3.2, 3.23, 3.76]}, "guest_off_its_site_Å": 0.6, "largest_move_of_a_host_atom_Å": 0.31, "the_cell's_moment_μB": 0, "highest_filled_orbital": {"eV": -0.12, "percent_on_the_guest": 0}, "lowest_empty_orbital": {"eV": 1.26, "percent_on_the_guest": 0}}}}, "HSE06": {"moments_and_shares": "Hirshfeld's and Voronoi's, in our DFT code", "nearest_atoms_of_the_replaced_atom_Å": {"S": [2.43], "Se": [2.56, 2.56]}, "by_charge": {"0": {"nearest_atoms_Å": {"S": [3.1, 3.26, 3.31], "Se": [3.14, 3.14, 3.24, 3.46], "Ge": [3.25, 3.28, 3.78]}, "guest_off_its_site_Å": 0.57, "largest_move_of_a_host_atom_Å": 0.32, "the_cell's_moment_μB": 0, "highest_filled_orbital": {"eV": -0.12, "percent_on_the_guest": 0}, "lowest_empty_orbital": {"eV": 1.64, "percent_on_the_guest": 1}}}}, "DD-RSH-CAM": {"moments_and_shares": "Hirshfeld's and Voronoi's, in our DFT code", "nearest_atoms_of_the_replaced_atom_Å": {"S": [2.44], "Se": [2.56, 2.57]}, "by_charge": {"0": {"nearest_atoms_Å": {"S": [3.1, 3.26, 3.31], "Se": [3.14, 3.14, 3.24, 3.46], "Ge": [3.26, 3.28, 3.78]}, "guest_off_its_site_Å": 0.56, "largest_move_of_a_host_atom_Å": 0.32, "the_cell's_moment_μB": 0, "highest_filled_orbital": {"eV": -0.1, "percent_on_the_guest": 0}, "lowest_empty_orbital": {"eV": 1.59, "percent_on_the_guest": 1}}}}}, "structure": {"host": {"relaxed_in": "r²SCAN+rVV10", "relaxed_by": "our DFT code", "cell": {"a": 5.879, "b": 5.879, "c": 11.485, "alpha": 101.76, "beta": 102.22, "gamma": 100.71}, "sites": [["Ge", "2i", 0.1277, 0.246, 0.1248], ["Ge", "2i", 0.2418, 0.616, 0.6208], ["Ge", "2i", 0.2437, 0.8702, 0.3798], ["Ge", "2i", 0.3627, 0.2547, 0.8678], ["Se", "2i", 0.2075, 0.697, 0.1512], ["Se", "2i", 0.2975, 0.8064, 0.8498], ["Se", "2i", 0.3033, 0.2989, 0.3545], ["S", "2i", 0.1889, 0.2112, 0.6502]], "starting_structure": "an ordered model of a disordered alloy, made by putting other elements into a structure from the Materials Project or the Crystallography Open Database and relaxing it with the learned potential PET-OMat"}, "defect_in_r²SCAN+rVV10": {"supercell_vectors_Å": [[-11.759, 0.017, -0.021], [3.539, -2.952, -10.849], [-3.71, -11.548, 0.007]], "the_16_nearest_atoms_from_the_guest_by_charge_Å": {"0": [["S", -3.02, -0.11, -0.73], ["Se", -0.41, 3.04, -0.73], ["Se", 0.18, -0.12, -3.16], ["Ge", -0.76, -2.02, 2.37], ["Se", 0.72, -3.03, -0.85], ["Ge", 1.88, 1.13, 2.37], ["S", 3.14, -0.21, -0.86], ["S", -1.68, 1.4, 2.45], ["Se", 1.8, -1.48, 2.51], ["Ge", -2.81, -2.46, -0.42], ["Ge", 2.08, 3.33, -0.45], ["Ge", 3.24, -2.61, -0.51], ["Ge", 2.67, 0.22, -3.26], ["Ge", 0.21, -2.61, -3.38], ["Ge", -3.2, 0.2, -3.08], ["Ge", -0.8, 3.17, -3.21]]}}}, "notes": {"on all the methods": ["Charges from +2 to −2 were calculated, in a supercell of 64 atoms whose images lie 11.8 Å apart. There, at one mean-value k-point, away from Γ, VASP relaxed 66 defect structures with PBEsol, and then, with r²SCAN+rVV10, the best at each charge that the defect held. A relaxation stops, often at its first step in the second functional, once it is predicted to gain under 4 meV more in the first or 8 meV in the second (16 after its first step), and that gain is counted. One that runs out of steps may have up to 50 meV left. The size correction (after Kumagai and Oba) uses a static permittivity of 17 to 22 by axis. Of the structures in PBEsol, 4 began from random distortions on the reported site, at a charge of 0. Where PBEsol left other forms near the best there, the lowest few were relaxed in r²SCAN+rVV10 too. That stage found no clearly lower state that is counted. Each of three sites of Ge had its own search through the charges. The numbers here are for the site Ge3, on which the defect costs least in r²SCAN+rVV10, to within 0.1 eV, in mid-gap. Of the four sites that Ge has, only three were calculated.", "The levels on the other sites are only for information, and are from r²SCAN+rVV10's energies in the first supercell, counted from HSE06's valence-band top. On Ge2 it costs 0.08 eV more in mid-gap, and has no level in the gap. On Ge1 it costs 0.11 eV more in mid-gap, and has no level in the gap.", "An electron that might trap itself beside it wasn't sought.", "Only the nearest neighbours are listed, so longer bonds may be left out.", "An element's sites are numbered in the order in which the structure lists them.", "Every value leaves out spin–orbit coupling, which in r²SCAN+rVV10 hardly changes the host's gap.", "The host was relaxed with its symmetry kept. On a coarser k-mesh that both codes took, VASP's gap with the supercell's PAW files differs from our DFT code's in HSE06 by −0.006 eV (−0.4%), and in DD-RSH-CAM by +0.026 eV (+1.8%).", "DD-RSH-CAM's share of exact exchange comes from the electronic permittivity in r²SCAN, and wasn't made self-consistent. Fitted to the screening in the random-phase approximation on r²SCAN's bands, its inverse range is 1.24 Å⁻¹.", "The search can still miss a lower structure. In 91 settled defects of a random sample, twelve further random starting structures at each charge that they held lowered the least energy at some Fermi level by over 0.1 eV in 11, in r²SCAN's first supercell. The median of those falls was 0.4 eV (17% of the gap), and the largest 1.9 eV. Counting unstable charges too, 27 of 424 states fell by over 0.1 eV. This record's values include no such further random structures.", "To scale any error here, 0.1 eV is 6.9% of this crystal's gap in HSE06. The tests and other runs of ours that the methods' notes cite mostly used earlier builds of the programs."], "on r²SCAN+rVV10": ["Aligned by the mean electrostatic potential, HSE06's valence-band top lies 0.16 eV below r²SCAN+rVV10's, and its conduction-band bottom 0.19 eV above r²SCAN+rVV10's, whose gap is 1.10 eV with the supercell's settings. Unless it is said below, a deep level stays put while those edges move, so its depth changes by that edge's shift.", "With r²SCAN+rVV10, VASP also relaxed the states that are stable or nearly so in a larger supercell, of 144 atoms whose images lie 15.6 Å apart, and corrected them likewise. That changed their energies by −0.06 eV at 0. In that cell they and the perfect crystal were last relaxed with four k-points in place of one, which by itself changed their energies by up to 0.05 eV. The results include those changes, while the structures are the first cell's. Any other charge takes the change of the nearest one that was repeated. Counting from the valence-band top, the first cell alone gave no level in the gap.", "The defect is neutral at every Fermi level, with no level in the gap.", "At a charge of 0, it has 3 S at 3.11 to 3.28 Å, 4 Se at 3.16 to 3.42 Å and 3 Ge at 3.20 to 3.76 Å, where Ge had 2 S at 2.43 to 3.45 Å, 3 Se at 2.56 to 3.40 Å and 1 Ge at 3.64 Å, and lies 0.6 Å off the site.", "These energies put the crystal 31 meV per atom above its competing phases of other formulas, so it is taken as level with them, which narrows the chemical potentials' range or fixes them.", "With the Fermi level at the valence-band top, the formation energy is 2.75 eV at a charge of +2. By these runs that charge is never stable, and in a larger cell the defect may not keep it.", "The chemical potentials rest on energies at 0 K in r²SCAN+rVV10, by our DFT code, of the elements, the host and any competing phases, each relaxed within its symmetry and searched for lower magnetic states in small cells. Those phases were picked from lists of known and predicted crystals by earlier calculations and learned potentials' estimates, so one may have been missed. Unmeasured cells that seem to be only the host with a little of the guest weren't counted."], "on HSE06": ["Our DFT code then relaxed the perfect cell and two of the defect's structures in HSE06, on the same lattice but without dispersion forces. The perfect cell's atoms moved by up to 0.02 Å, which gained 0.02 eV, and the defect's structures were given the same moves beforehand. The valence-band top and the gap of 1.47 eV are HSE06's by our DFT code for the crystal's own cell, whose atoms were relaxed likewise, but on a k-mesh and with its symmetry kept. That widened the gap by 0.01 eV.", "At each structure's end our DFT code searched for a lower electronic state, with the net spin free. The atoms were held in that search, so it can miss a state that is lower only once they have moved. For the states that count it found none more than 0.03 eV lower.", "With r²SCAN+rVV10, VASP also relaxed the states that are stable or nearly so in a larger supercell, of 144 atoms whose images lie 15.6 Å apart, and corrected them likewise. That changed their energies by −0.06 eV at 0. In that cell they and the perfect crystal were last relaxed with four k-points in place of one, which by itself changed their energies by up to 0.05 eV. HSE06 wasn't run in that cell, and its energies at those charges are given the same changes. Any other charge takes the change of the nearest one that was repeated.", "The defect is neutral at every Fermi level, with no level found in the gap. No positive state was found to be stable in the gap. No negative state was found to be stable in the gap.", "Counting from the valence-band top, the study from r²SCAN+rVV10's energies, in HSE06's gap of 1.46 eV on r²SCAN's structure, has no level in the gap.", "At a charge of 0, it has 3 S at 3.10 to 3.31 Å, 4 Se at 3.14 to 3.46 Å and 2 Ge at 3.27 Å, where Ge had 2 S at 2.43 to 3.46 Å, 3 Se at 2.55 to 3.41 Å and 1 Ge at 3.42 Å, and lies 0.6 Å off the site.", "The defect's own relaxation in HSE06 gained 0.02 eV at +2 and 0.03 eV at 0."], "on DD-RSH-CAM": ["Our DFT code then relaxed the perfect cell and two of the defect's structures in DD-RSH-CAM, on the same lattice but without dispersion forces. The perfect cell's atoms moved by up to 0.02 Å, which gained 0.01 eV, and the defect's structures were given the same moves beforehand. The valence-band top and the gap of 1.41 eV are DD-RSH-CAM's by our DFT code for the crystal's own cell, whose atoms were relaxed likewise, but on a k-mesh and with its symmetry kept. That hardly changed the gap. DD-RSH-CAM's share of exact exchange falls from 100% at short range to 8% at long range, which is the inverse of the crystal's electronic permittivity, and is half way between at 0.4 Å.", "At each structure's end our DFT code searched for a lower electronic state, with the net spin free. The atoms were held in that search, so it can miss a state that is lower only once they have moved. For the states that count it found none more than 0.03 eV lower.", "With r²SCAN+rVV10, VASP also relaxed the states that are stable or nearly so in a larger supercell, of 144 atoms whose images lie 15.6 Å apart, and corrected them likewise. That changed their energies by −0.06 eV at 0. In that cell they and the perfect crystal were last relaxed with four k-points in place of one, which by itself changed their energies by up to 0.05 eV. DD-RSH-CAM wasn't run in that cell, and its energies at those charges are given the same changes. Any other charge takes the change of the nearest one that was repeated.", "The defect is neutral at every Fermi level, with no level found in the gap. No positive state was found to be stable in the gap. No negative state was found to be stable in the gap.", "Counting from the valence-band top, the study from r²SCAN+rVV10's energies, in HSE06's gap of 1.5 eV, has no level in the gap.", "At a charge of 0, it has 3 S at 3.10 to 3.31 Å, 4 Se at 3.14 to 3.46 Å and 3 Ge at 3.26 to 3.78 Å, where Ge had 2 S at 2.43 to 3.45 Å, 3 Se at 2.56 to 3.40 Å and 3 Ge at 3.40 to 3.64 Å, and lies 0.6 Å off the site.", "The defect's own relaxation in DD-RSH-CAM gained 0.02 eV at +2 and 0.03 eV at 0."]}, "run_times": ["HSE06 single point, with a search for lower states, in our DFT code (64 atoms): 206 s on 8 vCPUs (AMD EPYC).", "HSE06 relaxation, with a search for lower states, in our DFT code, 3 runs (64 atoms): 131 to 1,072 s each on 8 vCPUs (AMD EPYC, Intel Xeon).", "HSE06 band edges of the host in our DFT code (16 atoms): 18 s on 16 vCPUs (AMD EPYC).", "HSE06 relaxation of the host's own cell in our DFT code (16 atoms): 236 s on 8 vCPUs (Intel Xeon).", "HSE06 band edges of the host in our DFT code (16 atoms): 35 s on 8 vCPUs (AMD EPYC).", "DD-RSH-CAM single point, with a search for lower states, in our DFT code (64 atoms): 311 s on 8 vCPUs (AMD EPYC).", "DD-RSH-CAM relaxation, with a search for lower states, in our DFT code, 3 runs (64 atoms): 286 to 1,164 s each on 8 vCPUs (AMD EPYC, Intel Xeon).", "DD-RSH-CAM band edges of the host in our DFT code (16 atoms): 32 s on 16 vCPUs (AMD EPYC).", "DD-RSH-CAM relaxation of the host's own cell in our DFT code (16 atoms): 495 s on 8 vCPUs (Intel Xeon).", "DD-RSH-CAM band edges of the host in our DFT code (16 atoms): 177 s on 8 vCPUs (Intel Xeon).", "HSE06 single point of a reference in our DFT code, 2 runs (1 to 2 atoms): 9 to 16 s each on 8 vCPUs (AMD EPYC).", "r²SCAN+rVV10 single point, with a search for lower states, in our DFT code, 2 runs (64 atoms): 67 to 227 s each on 8 vCPUs (AMD EPYC, Intel Xeon).", "r²SCAN+rVV10 single point of a reference in our DFT code, 2 runs (1 to 2 atoms): 3 to 5 s each on 8 vCPUs (AMD EPYC, Intel Xeon)."]}